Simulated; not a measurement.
{"material": "amorphous SiO₂/largely crystalline HfO₂ with an oxide layer of 50% Dy and 50% Zr, at 10.9×10¹⁴ cations/cm²", "family": "thinner and thicker dipole layers between amorphous silica and largely crystalline hafnia", "design": {"dopant": "Dy", "codopant": "Zr", "share": 50, "cations": 12}, "added_cations_1e14_per_cm2": {"Dy": 5.44, "Zr": 5.44}, "method": "Learned potentials made this structure. NEP89 quenched the two films, and PET-MAD relaxed them, and then, with every mass set to 25 u, melted the middle of the stack at 5000 K, held it at 3200 K for 4.5 ps, cooled it to 1400 K in 9 ps and then to 100 K, and relaxed it. r²SCAN in our DFT code at 500 eV (PAW, Γ point, dipole correction) then relaxed it for up to 12 steps, towards 0.12 eV/Å. Atoms tagged 0 stayed where the potentials put them, and those tagged 2 moved as one body. The undoped stacks' and crystalline oxides' values were calculated beforehand in our DFT code, with the same PAW files. A threshold shift is the vacuum step of a blank, which is the same stack with a layer of HfO₂, less this stack's. The learned potential is poor for open 4f shells, so it melted Y in place of Dy, and only the DFT relaxation tells the two apart. There Dy is trivalent, with its 4f electrons held in the core, so their levels are left out of the gap. The blank's layer has as many cations as this one. What HSE06 adds to the blank is taken from a blank with eight. No cell was tested for whether bonds still join the silica to the hafnia.", "check_against_measurements": "At this dose the method failed its check. With La, Al and Y, mean shifts from the blank were 0.37 V off, where predicting no shift gives 0.29, though the three came out in the measured order. From the stack with no layer, which wasn't the check's zero, they were 0.20 V off. The measured values were interpolated or scaled from other doses, and the other elements and quantities are unchecked at this one. Measured with Dy alone, in other stacks: about −0.25 V from a 1 nm cap, of which an unknown share reached the interface (Van Elshocht et al., Journal of Vacuum Science and Technology B 27, 209, 2009). No measured shift was compared for Zr.", "limits": "There is no silicon channel, gate metal or fixed charge, and the layer was put at the interface by hand. The potentials have no explicit long-range electrostatics. PET-MAD's energies favour large dipoles more than r²SCAN's do, so it probably exaggerates differences between layers. The slab's free faces can set its gap. The melt's height is fixed by an assumed volume for each oxide, which the added thickness mostly repeats.", "note": "This is one small glass. Its step scatters from glass to glass by 0.6 to 1.2 V, depending on the layer, so only the mean of many is a prediction. A state's shares are as our DFT code divides it among the atoms, and another division would give other shares.", "caution": "Some of these results are doubtful; see the notes after them.", "zero_of_the_shifts": "The blank only adds HfO₂ to HfO₂, which should shift nothing, yet its vacuum step lies 0.41 ± 0.05 V from that of the stack with no layer, for an unknown cause. So the zero of these shifts is unsure by about that much, and those from the blank were mostly more negative than the measured ones. This layer's mean shift is negative from the blank and positive from the stack with no layer, so the calculation doesn't show which way it moves a threshold.", "threshold_shift_of_all_cells_V": {"mean": -0.297, "standard_error": 0.068, "cells": 128, "mean_from_the_stack_with_no_layer": 0.113}, "r2SCAN": {"vacuum_step_hafnia_less_silica_eV": -1.397, "slab_gap_eV": 3.49, "highest_filled_state_shares": {"O": 0.95, "Si": 0.01, "Hf": 0.01, "Zr": 0.01, "Dy": 0.02}, "lowest_empty_state_shares": {"O": 0.4, "Si": 0.0, "Hf": 0.6, "Zr": 0.0, "Dy": 0.0}, "threshold_shift_V": 0.057, "largest_force_left_eV_per_angstrom": 0.061, "dopants": {"Dy": {"effective_coordination_number": 5.37, "oxygen_bond_angstrom": 2.281, "share_of_its_oxygens_on_Si": 0.31, "share_of_its_oxygens_on_Hf": 0.38}, "Zr": {"effective_coordination_number": 4.97, "oxygen_bond_angstrom": 2.057, "share_of_its_oxygens_on_Si": 0.32, "share_of_its_oxygens_on_Hf": 0.32}}, "Si_O_Si_bridges": 42, "oxygens_on_one_Si": 12, "O_O_bonds": 0}, "structure_from_the_learned_potentials": {"cell_angstrom": [10.5, 10.5, 31.0], "elements": "O O O O O O O O O O Si O O Si O Si O Si Si Si O O Si O Si Si O O O O O O O O O Si Si Si Si O O O O Si Si Si Si O O O O O O Si O Si Si Si O Si Si O O O Si O O O O O O O Hf O O Hf O O O Hf Hf O Hf O Hf Hf Hf Hf O Hf O O Hf O O O Hf Hf Hf O O O O O O O O O O O O Hf Hf O Hf Hf O O O Hf O O Hf O O O O O Hf O O O O O O Hf O O Hf O O O O Hf Zr O O O Zr O O O Dy O O O O O Dy Zr Zr O O O O Dy O Dy O Dy O Zr O Zr Dy O O", "tags": "000000101001100110010111001110000001011111110011010100101011101010111111111211222211112211212122112222211112221211221211111121212122122122112222111111111111111111111111111111111", "positions_angstrom": [[5.554, 1.892, 6.463], [6.562, 4.452, 5.955], [10.26, 9.547, 7.9], [0.335, 1.472, 9.019], [4.855, 10.169, 7.827], [3.696, 0.195, 5.487], [8.544, 5.338, 11.971], [0.95, 10.071, 5.573], [3.184, 8.805, 10.637], [6.982, 8.707, 7.928], [5.445, 3.518, 6.757], [9.282, 9.77, 14.531], [7.268, 0.191, 11.958], [2.313, 3.588, 6.391], [0.058, 5.784, 8.166], [3.437, 7.41, 9.839], [0.82, 4.764, 13.172], [0.138, 5.9, 6.551], [1.889, 1.726, 8.623], [5.404, 7.731, 14.01], [4.656, 7.613, 8.732], [2.042, 6.969, 9.168], [0.49, 2.578, 16.454], [8.106, 3.827, 9.805], [2.177, 0.62, 5.947], [10.296, 10.442, 9.229], [4.978, 4.667, 12.619], [2.74, 0.431, 12.105], [10.032, 3.164, 11.598], [8.821, 9.131, 5.87], [3.919, 3.954, 6.299], [5.776, 3.847, 8.347], [0.394, 7.495, 6.202], [2.238, 0.575, 7.555], [6.264, 9.827, 5.687], [6.462, 1.562, 12.462], [7.304, 8.705, 6.315], [3.338, 1.8, 11.388], [0.756, 6.066, 9.585], [1.472, 8.884, 12.784], [8.783, 10.341, 9.852], [6.261, 5.552, 10.383], [6.889, 7.952, 14.747], [1.009, 3.934, 11.833], [7.601, 5.665, 6.397], [6.919, 4.729, 9.151], [7.619, 9.638, 10.765], [4.936, 1.794, 11.79], [7.612, 5.646, 8.019], [3.837, 6.248, 10.862], [9.173, 5.46, 5.95], [8.155, 5.723, 16.8], [2.057, 3.175, 7.938], [10.387, 9.056, 6.358], [0.828, 9.882, 10.373], [5.102, 0.3, 6.343], [5.227, 5.883, 11.617], [5.566, 8.991, 8.693], [1.201, 4.771, 10.434], [2.0, 9.572, 11.451], [8.534, 3.761, 11.367], [7.103, 7.134, 5.86], [5.672, 7.21, 12.467], [1.957, 2.213, 5.524], [9.103, 6.925, 11.688], [1.336, 4.87, 6.041], [6.125, 9.476, 10.119], [8.115, 8.17, 11.288], [2.356, 2.976, 11.937], [10.189, 6.886, 10.49], [2.999, 1.63, 9.811], [7.421, 2.851, 12.123], [4.888, 3.019, 19.971], [3.333, 4.522, 16.212], [8.353, 7.007, 21.82], [1.365, 7.231, 23.981], [10.161, 7.039, 19.889], [8.416, 4.462, 21.516], [8.364, 5.866, 25.457], [10.115, 4.566, 25.086], [4.867, 1.982, 23.984], [4.867, 5.863, 25.453], [10.169, 5.576, 21.352], [6.674, 9.433, 20.079], [1.383, 3.062, 19.911], [8.257, 8.076, 20.046], [6.613, 9.815, 25.083], [6.617, 4.57, 25.084], [6.631, 4.28, 19.719], [6.451, 0.467, 21.401], [6.613, 8.342, 23.691], [1.388, 4.419, 21.507], [1.364, 1.98, 23.985], [3.162, 9.495, 19.68], [1.363, 8.671, 25.506], [8.363, 0.613, 25.46], [4.871, 8.302, 20.128], [10.223, 0.553, 21.415], [10.113, 9.817, 25.084], [3.116, 3.092, 23.699], [10.115, 3.092, 23.698], [8.362, 8.672, 25.503], [4.868, 3.422, 25.51], [3.575, 0.419, 16.764], [1.294, 9.718, 21.391], [3.198, 6.976, 20.016], [8.351, 1.524, 21.824], [4.861, 0.613, 25.456], [10.115, 8.342, 23.694], [3.115, 8.343, 23.694], [4.999, 3.002, 17.927], [8.364, 7.23, 23.978], [3.128, 5.549, 21.413], [1.364, 6.965, 21.821], [4.864, 7.231, 23.979], [3.116, 4.566, 25.086], [1.4, 1.776, 21.789], [1.365, 5.862, 25.454], [1.889, 9.23, 15.544], [6.594, 5.572, 21.341], [0.883, 9.624, 18.457], [4.83, 1.738, 21.804], [1.437, 8.173, 19.988], [10.2, 4.416, 19.575], [8.366, 3.423, 25.51], [4.746, 9.732, 21.613], [10.112, 5.814, 23.498], [7.345, 9.95, 16.661], [8.365, 1.98, 23.986], [10.15, 1.807, 19.829], [1.364, 3.42, 25.513], [3.107, 0.564, 23.499], [4.856, 4.43, 21.524], [3.115, 5.815, 23.499], [10.11, 0.564, 23.5], [3.059, 0.376, 21.3], [4.864, 8.671, 25.507], [6.612, 0.565, 23.499], [8.353, 3.018, 19.987], [5.623, 5.759, 17.571], [1.362, 0.612, 25.458], [6.616, 5.814, 23.496], [6.617, 3.093, 23.696], [3.113, 9.818, 25.084], [4.666, 4.417, 14.603], [6.593, 1.767, 19.934], [4.103, 2.408, 14.853], [1.656, 2.012, 15.462], [0.276, 8.516, 14.42], [3.121, 1.802, 19.845], [6.535, 6.95, 19.813], [8.203, 2.966, 18.06], [6.729, 7.538, 17.01], [9.224, 9.797, 20.265], [4.5, 8.173, 17.933], [4.928, 6.983, 21.841], [1.712, 7.257, 17.982], [4.656, 6.568, 14.834], [3.234, 0.294, 14.529], [2.66, 9.277, 17.453], [3.355, 2.52, 16.747], [3.124, 4.382, 19.581], [10.402, 4.074, 16.137], [1.478, 2.84, 17.83], [9.939, 1.402, 16.668], [9.681, 5.283, 14.455], [6.431, 4.054, 15.304], [9.308, 10.408, 17.924], [8.639, 8.059, 18.089], [10.128, 6.119, 17.659], [4.853, 9.27, 14.124], [7.309, 10.018, 14.76], [6.454, 1.241, 14.032], [6.825, 4.187, 17.266], [3.536, 5.949, 17.853], [9.694, 7.211, 13.145], [0.001, 6.921, 15.609]]}, "structure_after_r2SCAN": {"cell_angstrom": [10.5, 10.5, 31.0], "elements": "O O O O O O O O O O Si O O Si O Si O Si Si Si O O Si O Si Si O O O O O O O O O Si Si Si Si O O O O Si Si Si Si O O O O O O Si O Si Si Si O Si Si O O O Si O O O O O O O Hf O O Hf O O O Hf Hf O Hf O Hf Hf Hf Hf O Hf O O Hf O O O Hf Hf Hf O O O O O O O O O O O O Hf Hf O Hf Hf O O O Hf O O Hf O O O O O Hf O O O O O O Hf O O Hf O O O O Hf Zr O O O Zr O O O Dy O O O O O Dy Zr Zr O O O O Dy O Dy O Dy O Zr O Zr Dy O O", "tags": "000000101001100110010111001110000001011111110011010100101011101010111111111211222211112211212122112222211112221211221211111121212122122122112222111111111111111111111111111111111", "positions_angstrom": [[5.554, 1.892, 6.463], [6.562, 4.452, 5.955], [10.26, 9.547, 7.9], [0.335, 1.472, 9.019], [4.855, 10.169, 7.827], [3.696, 0.195, 5.487], [8.535, 5.345, 11.946], [0.95, 10.071, 5.573], [3.219, 8.834, 10.593], [6.982, 8.707, 7.928], [5.445, 3.518, 6.757], [9.296, 9.732, 14.508], [7.272, 0.19, 11.954], [2.313, 3.588, 6.391], [0.058, 5.784, 8.166], [3.426, 7.424, 9.813], [0.814, 4.799, 13.132], [0.138, 5.9, 6.551], [1.889, 1.726, 8.623], [5.394, 7.742, 13.936], [4.656, 7.613, 8.732], [2.019, 7.01, 9.158], [0.534, 2.588, 16.28], [8.105, 3.823, 9.792], [2.177, 0.62, 5.947], [10.296, 10.442, 9.229], [4.951, 4.65, 12.529], [2.719, 0.434, 12.073], [10.03, 3.17, 11.582], [8.821, 9.131, 5.87], [3.919, 3.954, 6.299], [5.776, 3.847, 8.347], [0.394, 7.495, 6.202], [2.238, 0.575, 7.555], [6.264, 9.827, 5.687], [6.464, 1.568, 12.443], [7.304, 8.705, 6.315], [3.328, 1.808, 11.368], [0.754, 6.082, 9.576], [1.489, 8.808, 12.689], [8.782, 10.355, 9.849], [6.259, 5.576, 10.354], [6.883, 7.924, 14.671], [1.004, 3.952, 11.81], [7.601, 5.665, 6.397], [6.919, 4.729, 9.151], [7.614, 9.645, 10.746], [4.927, 1.776, 11.784], [7.612, 5.646, 8.019], [3.801, 6.248, 10.828], [9.173, 5.46, 5.95], [8.221, 5.729, 16.641], [2.057, 3.175, 7.938], [10.387, 9.056, 6.358], [0.84, 9.875, 10.343], [5.102, 0.3, 6.343], [5.2, 5.89, 11.561], [5.566, 8.991, 8.693], [1.202, 4.778, 10.408], [2.018, 9.567, 11.402], [8.536, 3.766, 11.351], [7.103, 7.134, 5.86], [5.66, 7.211, 12.402], [1.957, 2.213, 5.524], [9.084, 6.936, 11.656], [1.336, 4.87, 6.041], [6.121, 9.5, 10.11], [8.091, 8.172, 11.255], [2.34, 2.978, 11.91], [10.171, 6.89, 10.469], [3.012, 1.628, 9.794], [7.416, 2.855, 12.096], [4.96, 3.056, 19.779], [3.317, 4.529, 16.102], [8.413, 7.045, 21.618], [1.434, 7.258, 23.772], [10.227, 7.067, 19.71], [8.482, 4.502, 21.316], [8.434, 5.893, 25.247], [10.184, 4.594, 24.876], [4.936, 2.009, 23.775], [4.936, 5.89, 25.244], [10.236, 5.604, 21.161], [6.748, 9.459, 19.897], [1.439, 3.092, 19.73], [8.335, 8.107, 19.846], [6.682, 9.842, 24.874], [6.687, 4.597, 24.874], [6.705, 4.315, 19.52], [6.518, 0.5, 21.197], [6.683, 8.37, 23.482], [1.453, 4.454, 21.325], [1.433, 2.008, 23.776], [3.223, 9.53, 19.487], [1.433, 8.698, 25.297], [8.432, 0.64, 25.251], [4.938, 8.34, 19.927], [10.291, 0.586, 21.209], [10.182, 9.844, 24.875], [3.185, 3.119, 23.49], [10.184, 3.12, 23.488], [8.431, 8.699, 25.294], [4.938, 3.45, 25.301], [3.65, 0.458, 16.641], [1.363, 9.764, 21.189], [3.267, 7.018, 19.833], [8.416, 1.566, 21.617], [4.931, 0.64, 25.246], [10.184, 8.369, 23.484], [3.184, 8.371, 23.484], [5.089, 3.025, 17.743], [8.434, 7.258, 23.769], [3.188, 5.581, 21.208], [1.433, 6.999, 21.623], [4.933, 7.258, 23.77], [3.185, 4.594, 24.877], [1.469, 1.816, 21.577], [1.435, 5.889, 25.245], [1.945, 9.315, 15.395], [6.664, 5.617, 21.128], [0.93, 9.68, 18.282], [4.896, 1.776, 21.599], [1.493, 8.205, 19.8], [10.274, 4.448, 19.387], [8.435, 3.451, 25.301], [4.809, 9.778, 21.404], [10.181, 5.841, 23.289], [7.355, 9.966, 16.562], [8.434, 2.007, 23.776], [10.209, 1.833, 19.629], [1.433, 3.447, 25.304], [3.176, 0.592, 23.29], [4.924, 4.477, 21.316], [3.184, 5.843, 23.29], [10.18, 0.591, 23.291], [3.128, 0.415, 21.086], [4.934, 8.698, 25.298], [6.681, 0.592, 23.29], [8.414, 3.038, 19.796], [5.668, 5.748, 17.372], [1.431, 0.639, 25.249], [6.686, 5.842, 23.287], [6.687, 3.12, 23.487], [3.182, 9.845, 24.875], [4.672, 4.453, 14.51], [6.652, 1.796, 19.738], [4.163, 2.448, 14.766], [1.723, 2.037, 15.31], [0.323, 8.52, 14.342], [3.198, 1.841, 19.628], [6.616, 6.985, 19.572], [8.259, 2.956, 17.878], [6.792, 7.538, 16.906], [9.282, 9.827, 20.084], [4.567, 8.195, 17.757], [5.017, 7.025, 21.63], [1.763, 7.315, 17.829], [4.58, 6.608, 14.74], [3.314, 0.361, 14.419], [2.711, 9.319, 17.292], [3.386, 2.539, 16.651], [3.174, 4.422, 19.377], [10.438, 4.082, 16.012], [1.5, 2.816, 17.67], [9.974, 1.413, 16.443], [9.644, 5.312, 14.387], [6.489, 4.129, 15.114], [9.344, 10.437, 17.727], [8.74, 8.079, 17.902], [10.192, 6.128, 17.522], [4.906, 9.301, 14.031], [7.314, 10.006, 14.666], [6.469, 1.255, 14.012], [6.885, 4.188, 17.073], [3.59, 6.007, 17.665], [9.665, 7.235, 13.109], [0.084, 6.915, 15.504]]}, "notes_on_the_results": {"known_limit": "Where our DFT code holds a lanthanide's 4f shell in the core, it uses pslibrary's PAW files with an added f projector. That projector was set by agreement with VASP, so a repeat in VASP isn't wholly independent. "}, "run_times": ["melt and quench of 2 cells with the learned potential PET-MAD, 64 runs (177 atoms): 2,281 to 5,021 s each on 4 vCPUs (AMD EPYC, Intel Xeon).", "r²SCAN relaxation in our DFT code, 128 runs (177 atoms): 111 to 1,542 s each on 16 vCPUs (AMD EPYC, Intel Xeon).", "HSE06 single point in our DFT code, 4 runs (177 atoms): 526 to 774 s each on 16 vCPUs (AMD EPYC)."]}